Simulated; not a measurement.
{"formula": "LiMn(CO3)(SO4)", "space_group": "P2_1", "property": "Bader charges", "method": {"name": "r²SCAN+U (U = 1.7 eV on Mn), with Bader's analysis of the density", "program": "our DFT code", "known_error": "In our tests on over 100 crystals, our DFT code's and VASP's mean charges of an element differed by 0.01 e in the median, and by about 0.3 e at most, in perchlorates, where our DFT code's match a calculation with all the electrons."}, "notes": ["Sites are numbered by element in the order of the structure's list, and are given only where an element's atoms differ by 0.05 e or more.", "A Bader charge is not an oxidation state: in a salt it's usually smaller, and in an alloy it also counts how the atoms share the space.", "Our own script averages the atoms' charges, and gives any maximum of the density on a bond between two like atoms of a non-metal or metalloid to those atoms.", "The remaining notes are on the crystal's structure and ground state.", "In our tests on oxides, the gap in r²SCAN with a U missed measured ones by 0.5 eV on average, and was about as often too wide as too narrow.", "r²SCAN+U can choose the wrong magnetic order, or give one to a crystal that really has none."], "values": {"mean_charges_e": {"Li": 0.93, "Mn": 1.87, "C": 2.37, "S": 4.12, "O": -1.33}, "charges_of_unlike_sites_e": {"O1": -1.17, "O2": -1.41, "O3": -1.44, "O4": -1.41, "O5": -1.29, "O6": -1.39, "O7": -1.18}, "mean_basin_volumes_Å3": {"Li": 3.6, "Mn": 8.4, "C": 3.4, "S": 3.5, "O": 16.6}}, "structure": {"cell": {"a": 4.99, "b": 6.721, "c": 8.513, "beta": 94.2}, "sites": [["Li", "2a", 0.2038, 0, 0.3166], ["Mn", "2a", 0.2306, 0.2737, 0.8436], ["C", "2a", 0.295, 0.2675, 0.5715], ["S", "2a", 0.2531, 0.777, 0.9145], ["O", "2a", 0.0592, 0.2802, 0.6317], ["O", "2a", 0.1243, 0.7878, 0.0667], ["O", "2a", 0.1586, 0.6014, 0.8247], ["O", "2a", 0.2022, 0.9559, 0.8216], ["O", "2a", 0.3295, 0.2253, 0.4352], ["O", "2a", 0.4507, 0.2551, 0.0428], ["O", "2a", 0.488, 0.2965, 0.6838]], "relaxed_in": "r²SCAN+U (U = 1.7 eV on Mn)", "starting_structure": "a calculated one from the Materials Project"}, "ground_state": {"method": "r²SCAN+U", "program": "our DFT code", "energy_above_hull_meV_per_atom": 63, "magnetic_order": "antiferromagnetic"}, "notes_on_the_results": {"notes": ["The basins leave out 5% of the cell, where the density is under 0.001 electrons per bohr³."]}, "run_times": {"this_property": ["Our DFT code, r²SCAN+U single point with Bader charges (44 atoms, 72 k-points, spin-polarised): 3.6 min on 16 vCPUs (Intel Xeon)."]}}